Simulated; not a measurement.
{"formula": "SrCaAuBi", "space_group": "F-43m", "property": "surface energy and band edges", "of": {"face": "(1 1 1)", "terminations": ["Au, with Sr at 1.11 Å beneath it as cut", "Ca, with Bi at 1.11 Å beneath it as cut"]}, "method": {"name": "r²SCAN+rVV10 on a slab", "program": "dft"}, "notes": ["The cut breaks 11.6 Ca–Au (3.35 Å), 3.9 Ca–Bi (3.35 Å), 3.9 Sr–Au (3.35 Å) and 3.9 Sr–Bi (3.35 Å) bonds per nm², besides 11.6 Sr–Ca (3.86 Å) contacts, for the two new faces together.", "The slab's two sides differ, so its energy and stress are their means, and any pair of numbers is in the order of the terminations.", "The slab is bare and stoichiometric. A learned potential (PET-OMat) chose its cut.", "The values leave out spin–orbit coupling.", "The remaining notes are on the crystal's structure and ground state.", "The ground state's two gaps alone don't show whether spin–orbit coupling has inverted the bands.", "Without spin–orbit coupling, the gap in r²SCAN+rVV10 of a compound of Pb, Bi or Po can be far wider than the real one, as it is in PbTe and Bi₂Te₃.", "With spin–orbit coupling a gap in r²SCAN+rVV10 is usually too narrow, unless the bands are inverted, so it needn't be nearer the real one than the gap without."], "caution": "Some of these results are doubtful; see the notes after them.", "structure": {"cell": {"a": 7.726}, "sites": [["Sr", "4a", 0, 0, 0], ["Ca", "4b", 0.5, 0.5, 0.5], ["Au", "4c", 0.25, 0.25, 0.25], ["Bi", "4d", 0.75, 0.75, 0.75]], "relaxed_in": "r²SCAN+rVV10", "starting_structure": "a calculated one from the Alexandria database", "slab": {"atoms": 20, "thickness_A": 22.3, "surface_cell": {"a": 5.46, "b": 5.46, "gamma": 120.0}}}, "values": {"mean_surface_energy_J_per_m2": null, "ionisation_energy_eV": null, "electron_affinity_eV": null}, "ground_state": {"method": "r²SCAN+rVV10", "program": "dft", "energy_above_hull_meV_per_atom": 54, "magnetic_order": "none"}, "notes_on_the_results": {"notes": ["As cut, the slab seems to have an electric field inside, from a polar cut or from charge that passes between its sides, and it wasn't relaxed. Another termination of this face needn't have one. Such a field tilts a slab's levels, and makes its energy depend on its thickness. So its figures are unreliable, and none is given as a value."], "on_the_method": {"known_error": "None applies, since it gives no value."}}, "run_times": {"this_property": ["The learned potential PET-OMat, first guess at the structure, which DFT may not use (4 atoms): 9 s on 4 vCPUs (AMD EPYC).", "The learned potential PET-OMat, screening and relaxations of candidate slabs, 3 runs (at most 128 atoms): from 33 s (1 face) to 79 s (9 faces) on 16 vCPUs (AMD EPYC), summing to 2.8 min.", "r²SCAN+rVV10 relaxation in a fixed cell, 6 runs (cell with vacuum): from 18 s (24 atoms, 15 k-points, 4 steps) to 2.2 min (80 atoms, 6 k-points, 5 steps) on 16 vCPUs (AMD EPYC), summing to 5.2 min.", "r²SCAN+rVV10 single point, 13 runs: from 8 s (20 atoms, 36 k-points, cell with vacuum) to 3.1 min (80 atoms, 9 k-points, cell with vacuum) on 16 vCPUs (AMD EPYC), summing to 9.8 min.", "r²SCAN+rVV10 single point, 7 runs: from 11 s (4 atoms, 288 k-points) to 35 s (4 atoms, 1,500 k-points) on 4 vCPUs (AMD EPYC), summing to 2.5 min.", "r²SCAN+rVV10 single point with band energies, 3 runs (cell with vacuum): from 85 s (32 atoms, 24 k-points, bands at 22 k-points) to 5.4 min (80 atoms, 9 k-points, bands at 14 k-points) on 16 vCPUs, summing to 8.4 min.", "r²SCAN+rVV10 single point with band energies, 2 runs (4 atoms, bands at 1 k-point): 5 s (5×5×5 k-mesh) and 5 s (6×6×6 k-mesh) on 4 vCPUs (AMD EPYC).", "HSE06 single point with band energies (4 atoms, 5×5×5 k-mesh, bands at 3 k-points): 21 s on 16 vCPUs (AMD EPYC).", "HSE06 single point, 3 runs (cell with vacuum): from 54 s (24 atoms, 6 k-points) to 3.2 min (56 atoms, 4 k-points) on 16 vCPUs (AMD EPYC), summing to 5.0 min.", "Together these used 8.6 vCPU-hours.", "These runs were for 5 cuts of its faces together."]}}